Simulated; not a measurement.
{"subject": "A step of wet etching: the Ge–H bond of GeH(GeH₃)F–H, attacked in water by HF, with 3 further water molecules", "context": "The cluster is a free molecule that stands for one site of germanium, with no lattice to hold it. The etchant is met in dilute HF. Clusters and etchants are crossed systematically, so this needn't be a workable etch, and one step's rate isn't a film's etch rate.", "cluster_smiles": "[F][GeH:1]([GeH3])[H:2]", "etchant_smiles": "[FH:3]", "numbered_atoms": "1 is the centre, 2 leaves it, and 3 or an atom like it attacks. Protons on N, O, S and halogens are free to move, so the names are of the starting forms.", "total_charge": 0, "method": {"search": "A learned potential (OrbMol-v2), with a correction for the solvent that we fitted to DFT, searched at random for the complexes, intermediates and saddles, with protons passing directly or by way of the other molecules. It kept only paths on which the named etchant breaks the named bond, though a water may bind the centre too, and which leave the cluster's other bonds whole. So an attack by another of the molecules, on another bond or on a capping group may be faster. Most of that search ran on a quicker network that we taught to copy the potential, which then refined the lowest. All structures are closed shells, so no path by way of radicals, or of the solid's own electrons and holes, was searched.", "structures_and_vibrations": "B3LYP-D4 in PySCF, in a C-PCM continuum of water with SMD's radii (but at least 2 Å for metals), then converged the lowest candidates, followed each saddle downhill to both its ends by relaxations in short steps, and gave the vibrations, by differences of its forces. Its basis is def2-SVP on H to F, and def2-TZVP on heavier atoms without the main groups' f functions, with diffuse functions on N, chalcogens and halogens. Every structure, vibration and energy here is from DFT or beyond. ", "energies": "Final energies are single points by PySCF, in the def2-TZVPD basis with density fitting, in SMD's continuum of water at 25 °C, with SMD18's radii for Br and I and at least 2 Å for each metal. Elements past Kr have def2's scalar-relativistic core potentials, and there is no other relativity, no spin–orbit coupling and no counterpoise correction. The second continuum is C-PCM, with 1.2 times the van der Waals radii (1.32 Å for H, and at least 2.4 Å for metals) and no surface tensions. The values in a vacuum are on the same structures. There most ions with two or more negative charges don't bind their last electrons, which only the basis holds in. CCSD(T) is a composite estimate of its basis limit in a vacuum, with ωB97M-V's solvation energy added: Hartree–Fock in quadruple zeta, MP2's correlation extrapolated from triple and quadruple zeta (both by PySCF), and Psi4's DLPNO-CCSD(T) less its local MP2 in triple zeta, with its normal cut-offs, but for a tight one on pairs and looser ones on triples. The bases are jun-cc-pV(n+d)Z for H, B to F and Al to Cl, cc-pwCVnZ for the d block, and aug-cc-pwCVnZ less its highest diffuse shell for the heavier p block, with core potentials from Cu on. The d block's outer cores and the heavier p block's d shells are correlated, and other cores are frozen. On 14 small reactions of ours, the local approximation was 0.014 eV (0.6% of their mean size) from canonical CCSD(T) on average, and at most 0.04 eV (3%), and bound every complex a little too weakly.", "charges_and_bond_orders": "Charges, Wiberg's bond orders (both in intrinsic atomic orbitals) and frontier levels are ωB97M-V's in SMD. Atoms are numbered by their lines in that point's own structure, and angles are in degrees.", "free_energies": "A free energy adds to each method's energy the zero-point and thermal terms of a rigid rotor and harmonic oscillator, with Grimme's free-rotor entropy for soft modes, at 1 mol/L. Each state is the lowest arrangement that was found for it, with no symmetry number or entropy of conformers, so values are for one bond. Changes of conformer and of hydrogen bonds, the moves of protons away from an intermediate's centre or within the reactants' and products' complexes, and a metal's uptake of water are all taken to be fast.", "barriers_and_rates": "The barrier is the largest rise in free energy along the path, from the separate reactants, their complex, or any intermediate that is reached before that rise's top. B3LYP-D4, with estimated thermal terms, judges which minima off the path are so reached. But where such a minimum seemed deep enough to raise the barrier, and its way in lay within about 30 kJ/mol of that top, ωB97M-V at 25 °C settles it for all methods. Every method's barrier is along the path that is lowest by ωB97M-V, which needn't be its own lowest. Rates are Eyring's, with no tunnelling or recrossing. The continuum is that of pure water at 25 °C at every temperature, which is a rough stand-in for a hot or concentrated bath, and its own entropy is counted in the energy. Bringing molecules together costs a gas's entropy here, so a barrier from the separate reactants probably grows too fast with temperature, by roughly 15 kJ/mol in 100 K, and these rates give no reliable activation energy."}, "known_errors": "These calculations missed their check against measurements, in every method. On 31 measured rates of molecules in water, ωB97M-V's barriers are 13 kJ/mol (17%) off on average, which is over a hundredfold in rate. It orders 49 of 53 clearly different pairs of molecules' rates rightly, but its differences are about as far off as the measured ones are large. Against 19 etch rates of Si, Ge and their compounds, each taken as one site's barrier, it's 27 kJ/mol (30%) off, and orders only 16 of 21 clear pairs rightly, so it doesn't predict selectivities. Its 22 activation energies are 30 kJ/mol (51%) too low on average. No molecule tested an oxidation, fluoride's attack on Si, or any bond of Si or Ge but Si–O, and nothing tested HfO₂, ZrO₂, a low-k film or any III–V compound but AlN. For bonds of Ge, ωB97M-V rightly makes SiGe slower than Si in TMAH, but with a barrier 40 kJ/mol (46%) too high. That of Ge in H₂O₂ is 57 (83%) too high, which wrongly makes it slower than Si there, though it really etches far faster. In our own tests, three new searches in place of the one, with an earlier and less thorough way of following them up, moved 102 barriers by 4 kJ/mol (6%) on average, 13 of them by over 10, and by at most 26. Converging and vibrating the structures again in a triple-zeta basis on every atom moved 21 smaller cases' barriers by 1.2 kJ/mol (1.4%) on average, and by at most 4. The forces leave out the grid's response. Adding it, on a finer grid, moved 34 structures' free energies by 0.3 kJ/mol on average (0.4% of a typical barrier), and by at most 3.", "separate_reactants": {"about": "The zero of every level is the cluster alone at 1 mol/L, and the etchant together with its waters at 1 mol/L, each in the continuum.", "cluster": {"centre": "Ge2", "centre's_charge": 0.77, "centre's_neighbours": [{"atoms": "Ge2–H4", "group": "H, which leaves", "length_ang": 1.54, "bond_order": 0.94, "charge": -0.1}, {"atoms": "Ge2–F1", "group": "F", "length_ang": 1.819, "bond_order": 0.58, "charge": -0.62, "hydrogen_bonds_accepted": 0, "angle_from_the_leaving_atom": 103}, {"atoms": "Ge2–Ge3", "group": "GeH₃", "length_ang": 2.436, "bond_order": 0.97, "charge": 0.28, "angle_from_the_leaving_atom": 116}, {"atoms": "Ge2–H5", "group": "H", "length_ang": 1.54, "bond_order": 0.94, "charge": -0.1, "angle_from_the_leaving_atom": 111}], "highest_filled_eV": -9.987, "lowest_empty_eV": 1.102}, "etchant_with_its_waters": {"molecules": "HF + 3 H₂O", "highest_filled_eV": -11.694}}, "mechanism": "associative: the centre takes a new group, and the bond breaks afterwards", "lowest_path_found": [{"point": "the reactants' complex", "molecules": "Ge₂H₅F + HF + 3 H₂O", "free_energy_at_25_C_kJ_per_mol": {"ωB97M-V": 26.4, "PBE0-D3(BJ)": 23.8, "r²SCAN-D4": 24.0, "LC-ωPBE-D3(BJ)": 26.7, "ωB97M-V in C-PCM": 34.6}, "energy_without_thermal_terms_by_ωB97M-V_kJ_per_mol": -24.1, "centre": "Ge2", "centre's_charge": 0.76, "centre's_neighbours": [{"atoms": "Ge2–H4", "group": "H, which leaves", "length_ang": 1.538, "bond_order": 0.94, "charge": -0.09}, {"atoms": "Ge2–F1", "group": "F", "length_ang": 1.836, "bond_order": 0.55, "charge": -0.58, "hydrogen_bonds_accepted": 1, "angle_from_the_leaving_atom": 102}, {"atoms": "Ge2–Ge3", "group": "GeH₃", "length_ang": 2.437, "bond_order": 0.97, "charge": 0.28, "angle_from_the_leaving_atom": 117}, {"atoms": "Ge2–H9", "group": "H", "length_ang": 1.538, "bond_order": 0.95, "charge": -0.09, "angle_from_the_leaving_atom": 112}], "imaginary_modes_counted_as_real_per_cm": ["19i"]}, {"point": "saddle 1", "what": "Between the two ends of its descents, Ge2–F5 forms, H13 moves from F5 to O6 and H14 moves from O6 to O7.", "unstable_mode_per_cm": "514i", "that_mode_mostly_changes": ["O6–H14", "O7–H14"], "free_energy_at_25_C_kJ_per_mol": {"ωB97M-V": 43.2, "PBE0-D3(BJ)": 43.3, "r²SCAN-D4": 33.0, "LC-ωPBE-D3(BJ)": 41.7, "ωB97M-V in C-PCM": 52.5}, "energy_without_thermal_terms_by_ωB97M-V_kJ_per_mol": -11.1, "note": "By ωB97M-V, with the thermal terms, it lies under a neighbouring minimum, and so is no barrier from that side.", "centre": "Ge2", "centre's_charge": 0.74, "centre's_neighbours": [{"atoms": "Ge2–H4", "group": "H, which leaves", "length_ang": 1.534, "bond_order": 0.93, "charge": -0.11}, {"atoms": "Ge2–F1", "group": "F", "length_ang": 1.988, "bond_order": 0.37, "charge": -0.67, "hydrogen_bonds_accepted": 1, "angle_from_the_leaving_atom": 89}, {"atoms": "Ge2–Ge3", "group": "GeH₃", "length_ang": 2.434, "bond_order": 0.97, "charge": 0.25, "angle_from_the_leaving_atom": 124}, {"atoms": "Ge2–F5", "group": "F", "length_ang": 2.064, "bond_order": 0.32, "charge": -0.66, "hydrogen_bonds_accepted": 1, "angle_from_the_leaving_atom": 86}, {"atoms": "Ge2–H9", "group": "H", "length_ang": 1.536, "bond_order": 0.94, "charge": -0.1, "angle_from_the_leaving_atom": 117}], "other_changing_bonds": [{"atoms": "F5–H13", "length_ang": 1.514, "bond_order": 0.16}, {"atoms": "O6–H14", "length_ang": 1.245, "bond_order": 0.39}, {"atoms": "O7–H14", "length_ang": 1.179, "bond_order": 0.45}]}, {"point": "intermediate 1", "what": "an adduct", "molecules": "Ge₂H₅F₂⁻ + H₃O⁺ + 2 H₂O", "free_energy_at_25_C_kJ_per_mol": {"ωB97M-V": 47.6, "PBE0-D3(BJ)": 45.7, "r²SCAN-D4": 37.3, "LC-ωPBE-D3(BJ)": 46.5, "ωB97M-V in C-PCM": 56.4}, "energy_without_thermal_terms_by_ωB97M-V_kJ_per_mol": -10.5, "centre": "Ge2", "centre's_charge": 0.76, "centre's_neighbours": [{"atoms": "Ge2–H4", "group": "H, which leaves", "length_ang": 1.536, "bond_order": 0.94, "charge": -0.11}, {"atoms": "Ge2–F1", "group": "F", "length_ang": 1.904, "bond_order": 0.45, "charge": -0.69, "hydrogen_bonds_accepted": 0, "angle_from_the_leaving_atom": 95}, {"atoms": "Ge2–Ge3", "group": "GeH₃", "length_ang": 2.433, "bond_order": 0.97, "charge": 0.25, "angle_from_the_leaving_atom": 120}, {"atoms": "Ge2–F5", "group": "F", "length_ang": 2.207, "bond_order": 0.23, "charge": -0.65, "hydrogen_bonds_accepted": 2, "angle_from_the_leaving_atom": 84}, {"atoms": "Ge2–H9", "group": "H", "length_ang": 1.535, "bond_order": 0.94, "charge": -0.11, "angle_from_the_leaving_atom": 117}]}, {"point": "saddle 2", "what": "Between the two ends of its descents, Ge2–H4 breaks and H15 moves from O7 to H4.", "unstable_mode_per_cm": "1023i", "that_mode_mostly_changes": ["O7–H15", "H4–H15"], "free_energy_at_25_C_kJ_per_mol": {"ωB97M-V": 126.5, "PBE0-D3(BJ)": 118.8, "r²SCAN-D4": 105.3, "LC-ωPBE-D3(BJ)": 130.6, "ωB97M-V in C-PCM": 134.7}, "energy_without_thermal_terms_by_ωB97M-V_kJ_per_mol": 82.7, "centre": "Ge2", "centre's_charge": 0.99, "centre's_neighbours": [{"atoms": "Ge2–H4", "group": "H, which leaves", "length_ang": 1.848, "bond_order": 0.39, "charge": -0.25}, {"atoms": "Ge2–F1", "group": "F", "length_ang": 1.834, "bond_order": 0.54, "charge": -0.59, "hydrogen_bonds_accepted": 1, "angle_from_the_leaving_atom": 84}, {"atoms": "Ge2–Ge3", "group": "GeH₃", "length_ang": 2.438, "bond_order": 0.94, "charge": 0.28, "angle_from_the_leaving_atom": 91}, {"atoms": "Ge2–F5", "group": "F", "length_ang": 1.894, "bond_order": 0.46, "charge": -0.67, "hydrogen_bonds_accepted": 0, "angle_from_the_leaving_atom": 170}, {"atoms": "Ge2–H9", "group": "H", "length_ang": 1.537, "bond_order": 0.9, "charge": -0.1, "angle_from_the_leaving_atom": 87}], "other_changing_bonds": [{"atoms": "H4–H15", "length_ang": 1.013, "bond_order": 0.4}, {"atoms": "O7–H15", "length_ang": 1.228, "bond_order": 0.42}]}, {"point": "the products' complex", "molecules": "Ge₂H₆OF₂ + H₂ + 2 H₂O", "free_energy_at_25_C_kJ_per_mol": {"ωB97M-V": -5.0, "PBE0-D3(BJ)": 10.0, "r²SCAN-D4": -3.4, "LC-ωPBE-D3(BJ)": 4.5, "ωB97M-V in C-PCM": -6.8}, "energy_without_thermal_terms_by_ωB97M-V_kJ_per_mol": -33.9, "centre": "Ge2", "centre's_charge": 1.11, "centre's_neighbours": [{"atoms": "Ge2–H4", "group": "H₂, which leaves", "length_ang": 3.248, "bond_order": 0, "charge": 0.0}, {"atoms": "Ge2–F1", "group": "F", "length_ang": 1.816, "bond_order": 0.57, "charge": -0.57, "hydrogen_bonds_accepted": 1}, {"atoms": "Ge2–Ge3", "group": "GeH₃", "length_ang": 2.437, "bond_order": 0.94, "charge": 0.3}, {"atoms": "Ge2–F5", "group": "F", "length_ang": 1.84, "bond_order": 0.53, "charge": -0.64, "hydrogen_bonds_accepted": 0}, {"atoms": "Ge2–O6", "group": "OH₂", "length_ang": 2.419, "bond_order": 0.2, "charge": -0.76, "hydrogen_bonds_accepted": 0}, {"atoms": "Ge2–H9", "group": "H", "length_ang": 1.528, "bond_order": 0.91, "charge": -0.09}], "imaginary_modes_counted_as_real_per_cm": ["40i"]}], "barrier": {"at_25_C_kJ_per_mol": {"ωB97M-V": 126.5, "PBE0-D3(BJ)": 118.8, "r²SCAN-D4": 105.3, "LC-ωPBE-D3(BJ)": 130.6, "ωB97M-V in C-PCM": 134.7}, "range_over_the_methods_kJ_per_mol": 29.4, "that_range_as_percent_of_ωB97M-V's_barrier": 23, "by_ωB97M-V_it_runs": "from the separate reactants to saddle 2", "its_parts_by_ωB97M-V_kJ_per_mol": {"energy_in_a_vacuum": 107.4, "the_continuum": -24.7, "zero_point_energy": -5.2, "thermal_enthalpy": 2.0, "minus_T_times_entropy": 47.1}, "the_same_rise_by_the_structures'_B3LYP-D4_kJ_per_mol": 127.6}, "rates": [{"celsius": 25, "barrier_by_ωB97M-V_kJ_per_mol": 126.5, "log10_of_the_rate_per_second_with_1_mol_per_L_of_etchant": {"ωB97M-V": -9.4, "PBE0-D3(BJ)": -8.0, "r²SCAN-D4": -5.7, "LC-ωPBE-D3(BJ)": -10.1, "ωB97M-V in C-PCM": -10.8}, "log10_of_the_dilute_rate_constant_from_the_separate_reactants_by_ωB97M-V_L_per_mol_s": -9.4}, {"celsius": 80, "barrier_by_ωB97M-V_kJ_per_mol": 135.7, "log10_of_the_rate_per_second_with_1_mol_per_L_of_etchant": {"ωB97M-V": -7.2, "PBE0-D3(BJ)": -6.1, "r²SCAN-D4": -4.1, "LC-ωPBE-D3(BJ)": -7.8, "ωB97M-V in C-PCM": -8.4}}], "other_minima": [{"point": "intermediate 2", "what": "an adduct", "molecules": "Ge₂H₇OF + HF + 2 H₂O", "free_energy_at_25_C_kJ_per_mol": {"ωB97M-V": 26.7, "PBE0-D3(BJ)": 31.0, "r²SCAN-D4": 27.2, "LC-ωPBE-D3(BJ)": 28.7, "ωB97M-V in C-PCM": 27.9}, "energy_without_thermal_terms_by_ωB97M-V_kJ_per_mol": -27.3, "centre": "Ge2", "centre's_charge": 0.71, "centre's_neighbours": [{"atoms": "Ge2–H4", "group": "H, which leaves", "length_ang": 1.531, "bond_order": 0.94, "charge": -0.09}, {"atoms": "Ge2–F1", "group": "F", "length_ang": 1.89, "bond_order": 0.47, "charge": -0.62, "hydrogen_bonds_accepted": 1, "angle_from_the_leaving_atom": 96}, {"atoms": "Ge2–Ge3", "group": "GeH₃", "length_ang": 2.433, "bond_order": 0.97, "charge": 0.27, "angle_from_the_leaving_atom": 121}, {"atoms": "Ge2–O6", "group": "OH₂", "length_ang": 2.506, "bond_order": 0.17, "charge": -0.75, "hydrogen_bonds_accepted": 0, "angle_from_the_leaving_atom": 77}, {"atoms": "Ge2–H9", "group": "H", "length_ang": 1.534, "bond_order": 0.94, "charge": -0.08, "angle_from_the_leaving_atom": 115}]}], "net_reaction": {"about": "That bond's reaction with the neutral reagent, between separate molecules in the continuum with no explicit water, each at 1 mol/L but for water, which is pure. Against eight measured equilibria, ωB97M-V's net reactions are 28 kJ/mol (109%) too favourable for the four in which HF replaces a borate's OH, and 6 (47%) off on average for the rest. Against the NBS tables (Wagman et al., J. Phys. Chem. Ref. Data 11, Suppl. 2, 1982), ωB97M-V in SMD hydrates a lone HF 14 kJ/mol (43%) too weakly, and a water 4 kJ/mol (16%) too strongly, which by itself makes the side with HF too high.", "smiles": "F + [F][GeH2][GeH3] >> [F][GeH]([F])[GeH3] + [H][H]", "free_energy_at_25_C_kJ_per_mol": {"ωB97M-V": -44.1, "PBE0-D3(BJ)": -36.1, "r²SCAN-D4": -50.6, "LC-ωPBE-D3(BJ)": -38.7, "CCSD(T)": -37.2, "ωB97M-V in C-PCM": -42.2}, "energy_without_thermal_terms_by_ωB97M-V_kJ_per_mol": -41.9}, "other_saddles_or_held_points": {"about": "These are the structures' own B3LYP-D4 energies, with no thermal terms, above the reactants' complex. None is on the paths above.", "list": [{"between": ["the reactants' complex", "intermediate 2"], "is_a_saddle": false, "energy_kJ_per_mol": 8.4, "changing_bonds_ang": ["Ge–O 3.46"]}, {"between": ["the reactants' complex", "the products' complex"], "is_a_saddle": true, "energy_kJ_per_mol": 110.1, "changing_bonds_ang": ["Ge–H 1.81", "Ge–F 1.94", "H–H 1.02", "O–H 1.02", "O–H 1.22"]}]}, "starts_in_the_search": 9977, "series": ["Ge(GeH₃)–H, with H or F on the centre, in which what changes is the number of F groups on the centre", "GeH(GeH₃)F–H with each etchant"], "structures_ang": {"the separate cluster": ["F -2.134 0.991 0.185", "Ge -0.422 1.012 -0.432", "Ge 0.600 -1.042 0.387", "H 0.129 2.326 0.151", "H -0.617 1.112 -1.956", "H 2.052 -1.108 -0.118", "H -0.192 -2.250 -0.141", "H 0.583 -1.040 1.926"], "the reactants' complex": ["F -1.917 1.936 0.054", "Ge -1.492 1.776 -1.725", "Ge 0.733 0.783 -1.781", "H -2.653 0.915 -2.250", "F -1.393 -2.126 0.909", "O 1.612 -0.037 1.913", "O -1.081 0.063 1.832", "O 1.348 -2.570 0.830", "H -1.602 3.235 -2.198", "H 1.269 0.906 -3.218", "H 1.647 1.557 -0.816", "H 0.655 -0.695 -1.373", "H -1.382 0.757 1.206", "H 1.994 0.555 1.246", "H 1.641 -0.936 1.501", "H -0.088 0.146 1.884", "H -1.292 -1.165 1.297", "H 0.369 -2.535 0.785", "H 1.634 -2.566 -0.097"], "saddle 1": ["F -0.164 1.963 1.803", "Ge -0.068 1.729 -0.169", "Ge -2.028 0.286 -0.181", "H 1.372 1.225 -0.005", "F 0.180 1.341 -2.180", "O 1.186 -0.973 -2.021", "O 0.812 -1.906 0.181", "O 0.866 -0.437 2.341", "H -0.242 3.228 -0.452", "H -2.267 -0.341 1.208", "H -3.276 1.114 -0.557", "H -1.880 -0.848 -1.215", "H 0.802 -0.040 -2.141", "H 0.994 -1.399 -0.867", "H 2.142 -0.907 -2.183", "H -0.062 -2.332 0.166", "H 0.817 -1.278 0.983", "H 0.358 -0.887 3.033", "H 0.458 0.461 2.255"], "intermediate 1": ["F 1.602 -1.506 3.555", "Ge 0.371 -1.122 2.154", "Ge 1.992 -0.189 0.598", "H -0.504 -0.191 3.006", "F -1.139 -0.726 0.594", "O -0.858 1.366 -2.312", "O -1.535 1.768 0.058", "O -0.620 -1.081 -1.908", "H -0.101 -2.576 2.006", "H 3.359 -0.001 1.287", "H 2.183 -1.135 -0.606", "H 1.516 1.176 0.067", "H -1.395 0.827 0.372", "H -1.594 1.549 -2.922", "H -0.733 0.311 -2.243", "H -1.158 1.644 -1.334", "H -0.886 2.305 0.541", "H 0.305 -1.367 -1.989", "H -0.803 -1.050 -0.923"], "saddle 2": ["F -1.344 1.655 -1.383", "Ge -2.067 0.670 -0.015", "Ge -1.277 -1.627 0.183", "H -0.615 1.295 0.942", "F -3.502 0.279 -1.188", "O 1.160 0.898 -2.175", "O 1.550 1.005 0.443", "O 2.313 -1.350 1.428", "H -2.938 1.537 0.908", "H -0.115 -1.816 -0.807", "H -2.408 -2.620 -0.136", "H -0.768 -1.838 1.620", "H 0.236 1.211 -2.073", "H 1.611 1.588 -2.686", "H 0.364 1.152 0.726", "H 1.831 0.113 0.809", "H 1.532 0.930 -0.558", "H 2.899 -1.253 2.196", "H 1.538 -1.830 1.765"], "the products' complex": ["F 0.596 1.767 0.844", "Ge -0.625 0.510 1.320", "Ge 0.049 -1.734 0.650", "H -2.975 -1.535 2.238", "F -0.086 0.544 3.079", "O -1.312 0.737 -0.989", "O 0.703 0.136 -2.692", "O 2.583 1.194 -0.997", "H -1.970 1.216 1.487", "H -1.072 -2.348 -0.199", "H 0.283 -2.549 1.931", "H 1.346 -1.602 -0.159", "H 1.457 0.501 -2.166", "H -1.587 1.650 -1.165", "H -0.601 0.543 -1.658", "H 0.696 0.646 -3.517", "H 1.953 1.404 -0.279", "H -2.602 -1.591 2.899", "H 3.164 0.512 -0.626"], "intermediate 2": ["F -1.985 -1.709 -0.608", "Ge -0.973 -0.275 -1.308", "Ge -1.317 1.340 0.479", "H 0.339 -1.054 -1.434", "F 2.514 0.804 -0.348", "O 0.610 1.437 -2.227", "O -0.495 -2.031 1.673", "O 1.916 -0.852 1.314", "H -1.731 -0.075 -2.627", "H -1.718 2.696 -0.135", "H -2.447 0.846 1.402", "H -0.030 1.520 1.300", "H 2.221 0.098 0.325", "H 1.354 1.341 -1.595", "H 0.313 2.356 -2.135", "H -1.114 -2.016 0.911", "H -0.971 -1.578 2.386", "H 2.516 -1.613 1.256", "H 0.998 -1.237 1.371"]}, "run_times": ["search by a learned potential (OrbMol-v2) plus a model of solvation, 2 runs (11 to 19 atoms): 238 to 898 s each on 16 vCPUs (AMD EPYC, Intel Xeon).", "convergence of saddles, with the descents to their ends, by B3LYP-D4 in C-PCM water, in PySCF, 6 runs (19 atoms): 56 to 510 s each on 8 vCPUs (AMD EPYC, Intel Xeon).", "relaxation of the lowest candidates by B3LYP-D4 in C-PCM water, in PySCF, 5 runs (19 atoms): 36 to 326 s each on 8 vCPUs (AMD EPYC, Intel Xeon).", "vibrations by B3LYP-D4 in C-PCM water, in PySCF, 6 runs (19 atoms): 251 to 511 s each on 16 vCPUs (AMD EPYC, Intel Xeon).", "def2-TZVPD single points in PySCF, in four functionals in SMD water, and in ωB97M-V also in C-PCM and a vacuum, 12 runs (2 to 19 atoms): 5 to 398 s each on 4 vCPUs (AMD EPYC).", "search by a learned potential (OrbMol-v2) plus a model of solvation, 4 runs (2 to 8 atoms): 11 to 151 s each on 4 vCPUs (AMD EPYC).", "relaxation of the lowest candidates by B3LYP-D4 in C-PCM water, in PySCF, 5 runs (2 to 11 atoms): 12 to 117 s each on 4 vCPUs (AMD EPYC).", "vibrations by B3LYP-D4 in C-PCM water, in PySCF, 5 runs (2 to 11 atoms): 4 to 140 s each on 4 vCPUs (AMD EPYC)."]}